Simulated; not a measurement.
{"formula": "CuAl7", "space_group": "Fm-3m", "property": "relaxed structure and formation energy", "method": {"name": "r²SCAN", "program": "dft", "known_error": "On alloys and other crystals with few anions or none in our tests, it missed measured formation enthalpies by 0.05 eV per atom and volumes by 1.5% on average. Its competing phases and elements may have used any of our builds. Put on one zero, their energies agreed within 0.13 meV per atom in nine of ten, but about one magnetic run in fifty ended in another state."}, "notes": ["A learned potential took the relaxation's first steps, and DFT finished it. No distortion of lower symmetry was looked for, except any that an order of spins or orbitals brings, so the crystal may be unstable against one.", "The hull is built from a list of measured and predicted phases of these elements, in the same method. Most of those were relaxed by a learned potential and then loosely by DFT, which in a few left the potential's cell as it was.", "In our tests the cohesive energies of 22 transition metals missed by 0.4 eV per atom on average, and a compound carries its elements' errors in proportion.", "The states at the Fermi level are averaged over about 0.1 eV.", "A label such as Al1 counts that element's sites, in the structure's order.", "The formation energy is relative to fcc Cu and fcc Al.", "Our list of phases has no other structure of this formula, so none was compared."], "values": {"formation_energy_eV_per_atom": -0.012, "energy_above_hull_meV_per_atom": 67, "cohesive_energy_eV_per_atom": 3.64, "band_gap_eV": 0.0, "states_at_fermi_level_per_eV_per_atom": 0.32, "unenhanced_sommerfeld_coefficient_mJ_per_K2_per_mol_of_atoms": 0.76, "density_g_per_cm3": 3.43, "volume_Å3_per_atom": 15.27, "magnetic_order": "none", "dimensions_of_bonding": 3, "is_polar": false, "nearest_neighbours_Å": {"Al–Al": 2.78, "Cu–Al": 2.78}, "neighbours": {"Cu": "12 Al at 2.78 Å [cuboctahedron]", "Al1": "12 Al at 2.78 Å [cuboctahedron]", "Al2": "2 Cu at 2.78 Å and 10 Al at 2.78 Å [cuboctahedron]"}, "lowest_mixture_of_other_formulas": [{"formula": "Al", "share_of_atoms": 0.625}, {"formula": "CuAl2", "space_group": "Fm-3m", "share_of_atoms": 0.375, "formation_energy_eV_per_atom": -0.211, "structure_is_from": "the Materials Project"}], "energy_above_that_mixture_meV_per_atom": 67}, "structure": {"cell": {"a": 7.876}, "sites": [["Cu", "4a", 0, 0, 0], ["Al", "4b", 0.5, 0.5, 0.5], ["Al", "24d", 0, 0.25, 0.25]], "relaxed_in": "r²SCAN", "before_relaxation": {"source": "a calculated one from the Alexandria database", "space_group": "Fm-3m", "cell": {"a": 7.965}, "sites": [["Cu", "4a", 0, 0, 0], ["Al", "4b", 0.5, 0.5, 0.5], ["Al", "24d", 0, 0.25, 0.25]]}}, "notes_on_the_results": {"notes": ["No moments survive from a start with parallel spins."]}, "run_times": {"relaxation_and_ground_state": ["The learned potential PET-MAD, first guess at the structure, which DFT may not use (8 atoms): 10 s on 4 vCPUs (AMD EPYC).", "r²SCAN single point, 4 runs (8 atoms): from 4 s (7×7×7 k-mesh, light settings) to 6 s (9×9×9 k-mesh) on 4 vCPUs (Intel Xeon), summing to 21 s.", "r²SCAN relaxation (8 atoms, 7×7×7 k-mesh, 5 steps): 4 s on 4 vCPUs (Intel Xeon 6975P-C).", "r²SCAN single point with band energies (8 atoms, 7×7×7 k-mesh, bands at 72 k-points): 5 s on 4 vCPUs (Intel Xeon 6975P-C).", "Together these used 2.7 vCPU-minutes."]}}